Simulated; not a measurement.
{"material": "amorphous Si₀.₆Ge₀.₄O₂ on monolayer MoS₂", "family": "amorphous insulators on monolayer channels", "design": {"channel": "MoS2", "host": "Si", "guest": "Ge", "share": 0.4, "nitrogen": 0}, "what": "one periodic stack of amorphous Si₀.₆Ge₀.₄O₂ and monolayer MoS₂, with two interfaces", "formula": "Mo12Ge17H8O88S24Si25", "method": "A stack is periodic, with one perfect trigonal prismatic sheet of 12 formula units between the two faces of a film of the insulator. The film was melted and quenched alone by the learned potential PET-MAD, with every mass set to 25 u, and four hydrogens on each face, which extra anions balance (two H₂O in an oxide). Restraints kept it within 21 Å, the anions apart, and each hydrogen on an anion near its face. That potential, with D3's dispersion, laid the sheet on the film and set the stack's height. Then r²SCAN+rVV10 relaxed its atoms for up to about eight steps at Γ, and r²SCAN at one other k-point lined up the sheet and the film's middle by the potentials at their atoms. The insulator's edges are medians over 6 cells of the glass alone, which PET-MAD quenched and r²SCAN relaxed. They are from PBE0 with 1/ε∞ of exact exchange, in one snapshot of PET-MAD's zero-point and 300 K vibrations. The sheet is cut from the 2H crystal, as r²SCAN+rVV10 relaxes that. Its edges are the free sheet's in HSE06, each moved as spin–orbit coupling moves r²SCAN's. The code is our DFT code, but for the crystal, the spin–orbit shifts and the glass's ε∞, which are VASP's.", "check_against_measurements": {"summary": "This method failed its check, against 20 barriers for holes by photoemission on MoS₂ and WS₂ of one or more layers. A change of insulator was 1.31 eV off (root mean square), where 0.5 was allowed and predicting no change gives 1.28. The values were 1.0 eV off, and the worst, one each of TiO₂ and ZnO, 2.5 eV. Three changes of channel on silica were 0.95 eV off, against 0.57. Six conduction edges by internal photoemission were from 0.4 eV too low to 1.4 eV too high. These figures are from before hydrogen was tethered to the anions in the melt. The channel's gap, which the barrier for electrons subtracts, is unchecked, as are the density, the permittivity and the bonds.", "properties": {}}, "caveats": ["The barriers rest on the dipoles of the film's faces, which the potential and the assumed amount of hydrogen set, and the standard errors leave that out. The potential feels no long-range field, and nothing keeps a film unpolarised. So a stack's barriers are for the film's middle, between faces whose own can differ by 2 eV. An insulator that is grown on a sheet may meet it quite differently, and its screening of the sheet's gap isn't included.", "A stack has a gap if r²SCAN gives it over 0.3 eV at its one k-point. The others are averaged in, and the mean is unsound if they are the majority.", "By our own rule, a cell is partly crystallised if its cations' strongest Bragg peak is over half a perfect crystal's. Glassy ones have 0.15 to 0.4 of it, and some lie between.", "The hybrid's gaps of these glasses can miss those of real films by about 2 eV either way. Silica's is 9.9 eV against a measured 8.9 (Afanas'ev and Stesmans, 2000).", "The quick quench leaves defects in some films, such as molecules of water, or silicon with under four anions."], "against_photoemission": "This very pair wasn't compared. In the check's SiO₂ on monolayer MoS₂, the insulator's conduction edge over the channel's valence edge is 1.41 eV above one group's measured value. In the check's SiO₂ on multilayer MoS₂, the insulator's conduction edge over the channel's valence edge is 0.97 eV above one group's measured value. This design may miss by another amount.", "this_stack": {"electron_barrier_ev": 1.645, "hole_barrier_ev": 4.808, "r2scan_gap_at_one_k_point_ev": 1.447}, "mean_of_all_stacks": {"electron_barrier_ev": 2.723, "hole_barrier_ev": 3.731, "percent_with_a_gap": 62.5}, "partly_crystallised": false, "strongest_bragg_peak_of_the_cations": 0.198, "closest_pair_across_without_hydrogen": {"atoms": "S–O", "angstrom": 2.97}, "hydrogens_on_no_anion": 0, "oxygens_with_two_or_more_hydrogens": 0, "silicons_with_under_four_anions": 0, "quench_ps": 13.8, "structure_from_learned_potential": {"lattice_angstrom": [[11.0, 0.0, 0.0], [-5.5, 9.526, 0.0], [0.0, 0.0, 28.156]], "sites_fractional": [["Mo", 0.1726, 0.6708, 0.0536], ["S", 0.8409, 0.3384, 0.9983], ["S", 0.8403, 0.3389, 0.1087], ["Mo", 0.3402, 0.0063, 0.0526], ["S", 0.0066, 0.6715, 0.9984], ["S", 0.0065, 0.6715, 0.1088], ["Mo", 0.1738, 0.171, 0.0533], ["S", 0.841, 0.838, 0.9986], ["S", 0.8406, 0.8378, 0.1089], ["Mo", 0.3398, 0.5035, 0.0539], ["S", 0.0069, 0.1708, 0.9985], ["S", 0.008, 0.1712, 0.1088], ["Mo", 0.5068, 0.838, 0.0539], ["S", 0.1733, 0.5032, 0.9989], ["S", 0.1729, 0.5041, 0.109], ["Mo", 0.507, 0.3383, 0.053], ["S", 0.1723, 0.0043, 0.9978], ["S", 0.174, 0.0051, 0.1084], ["Mo", 0.6738, 0.6711, 0.0535], ["S", 0.3399, 0.338, 0.9981], ["S", 0.3405, 0.3372, 0.1086], ["Mo", 0.8407, 0.0044, 0.0537], ["S", 0.5062, 0.6711, 0.9986], ["S", 0.5069, 0.6711, 0.109], ["Mo", 0.6738, 0.1719, 0.0534], ["S", 0.3408, 0.8377, 0.9987], ["S", 0.3398, 0.8418, 0.1076], ["Mo", 0.8404, 0.5051, 0.0534], ["S", 0.5082, 0.1724, 0.9977], ["S", 0.5066, 0.1723, 0.1082], ["Mo", 0.0071, 0.8378, 0.0536], ["S", 0.6742, 0.5051, 0.998], ["S", 0.6733, 0.5043, 0.1083], ["Mo", 0.0068, 0.3371, 0.0537], ["S", 0.6727, 0.0037, 0.9991], ["S", 0.674, 0.0058, 0.109], ["Si", 0.9149, 0.7923, 0.6444], ["Ge", 0.1788, 0.8253, 0.4491], ["O", 0.9206, 0.545, 0.5641], ["O", 0.9207, 0.0323, 0.4555], ["O", 0.9289, 0.0684, 0.3167], ["O", 0.5811, 0.0585, 0.46], ["O", 0.9947, 0.9337, 0.6144], ["O", 0.6699, 0.9858, 0.8267], ["Ge", 0.4043, 0.6575, 0.8012], ["Si", 0.5949, 0.5546, 0.3292], ["O", 0.7629, 0.6801, 0.6234], ["O", 0.2813, 0.2033, 0.2394], ["O", 0.6606, 0.0607, 0.2795], ["Si", 0.1783, 0.7714, 0.6366], ["O", 0.0753, 0.0366, 0.5299], ["O", 0.1996, 0.2155, 0.8315], ["O", 0.1896, 0.6595, 0.9126], ["Si", 0.8123, 0.413, 0.8071], ["O", 0.953, 0.3754, 0.6319], ["O", 0.029, 0.2103, 0.679], ["O", 0.7005, 0.8537, 0.9021], ["O", 0.5017, 0.4345, 0.6242], ["O", 0.5621, 0.7118, 0.7701], ["O", 0.8001, 0.2564, 0.8138], ["O", 0.9689, 0.5222, 0.7832], ["O", 0.5978, 0.8816, 0.5326], ["O", 0.6799, 0.3425, 0.446], ["O", 0.4489, 0.7396, 0.2824], ["O", 0.5407, 0.9001, 0.3589], ["Si", 0.9812, 0.9449, 0.4847], ["O", 0.4503, 0.3173, 0.795], ["O", 0.2033, 0.5161, 0.4382], ["O", 0.1879, 0.7386, 0.5816], ["O", 0.8084, 0.1274, 0.9037], ["Si", 0.0696, 0.4112, 0.3061], ["O", 0.7721, 0.1042, 0.6418], ["O", 0.706, 0.3788, 0.7594], ["Ge", 0.8397, 0.1197, 0.2758], ["O", 0.3977, 0.7457, 0.8505], ["Si", 0.0802, 0.6358, 0.5402], ["O", 0.9217, 0.3022, 0.2831], ["Si", 0.0414, 0.6885, 0.7905], ["O", 0.3317, 0.4829, 0.5136], ["Si", 0.6811, 0.1083, 0.7923], ["O", 0.5291, 0.1029, 0.7907], ["O", 0.2326, 0.1828, 0.6041], ["Ge", 0.6616, 0.9949, 0.6858], ["O", 0.8737, 0.2448, 0.4374], ["O", 0.7881, 0.4695, 0.8546], ["O", 0.7199, 0.0839, 0.7388], ["O", 0.3102, 0.655, 0.3619], ["O", 0.5089, 0.4688, 0.4534], ["O", 0.6565, 0.8344, 0.6863], ["Ge", 0.8927, 0.4917, 0.6221], ["Si", 0.0746, 0.0818, 0.5841], ["O", 0.0804, 0.9188, 0.4488], ["O", 0.7021, 0.6242, 0.285], ["Si", 0.6506, 0.5318, 0.6494], ["O", 0.6229, 0.5798, 0.7008], ["O", 0.8712, 0.0671, 0.2213], ["O", 0.2227, 0.682, 0.6687], ["Si", 0.0817, 0.1603, 0.3418], ["O", 0.092, 0.2854, 0.4848], ["O", 0.9139, 0.0044, 0.8467], ["O", 0.4933, 0.9613, 0.6719], ["Ge", 0.6597, 0.7746, 0.5056], ["O", 0.4771, 0.1656, 0.6096], ["Ge", 0.5649, 0.3819, 0.4163], ["O", 0.4437, 0.1855, 0.7069], ["Si", 0.1015, 0.2971, 0.727], ["Ge", 0.5076, 0.8844, 0.4789], ["O", 0.0556, 0.4562, 0.3586], ["O", 0.3345, 0.4809, 0.2276], ["O", 0.3269, 0.8174, 0.479], ["O", 0.3454, 0.4841, 0.8168], ["O", 0.8349, 0.8144, 0.5045], ["Si", 0.2734, 0.7725, 0.8706], ["O", 0.252, 0.3124, 0.7416], ["Si", 0.2618, 0.6061, 0.7093], ["Si", 0.3147, 0.3346, 0.7959], ["O", 0.073, 0.2176, 0.3928], ["O", 0.1792, 0.0901, 0.3382], ["O", 0.2443, 0.9337, 0.6508], ["O", 0.4482, 0.3265, 0.5337], ["O", 0.1088, 0.6834, 0.4071], ["O", 0.9233, 0.7425, 0.7934], ["O", 0.1284, 0.452, 0.7159], ["O", 0.3098, 0.7183, 0.1966], ["Si", 0.1866, 0.4536, 0.4909], ["O", 0.2964, 0.6823, 0.7606], ["O", 0.0668, 0.7237, 0.4983], ["O", 0.656, 0.496, 0.3696], ["O", 0.1613, 0.3164, 0.3075], ["O", 0.1564, 0.7509, 0.8319], ["O", 0.3007, 0.9503, 0.4046], ["Ge", 0.4122, 0.2758, 0.5927], ["O", 0.4076, 0.2434, 0.3954], ["Ge", 0.4194, 0.0665, 0.6619], ["O", 0.0004, 0.6947, 0.644], ["Si", 0.9874, 0.1946, 0.4427], ["Ge", 0.3202, 0.3565, 0.2682], ["O", 0.5554, 0.6654, 0.3519], ["O", 0.9916, 0.1699, 0.5895], ["O", 0.4028, 0.606, 0.6928], ["Si", 0.4647, 0.74, 0.3406], ["O", 0.593, 0.6106, 0.5331], ["O", 0.7373, 0.4442, 0.651], ["O", 0.4542, 0.4163, 0.3084], ["Ge", 0.3164, 0.6257, 0.2447], ["Si", 0.1687, 0.5831, 0.3935], ["O", 0.6774, 0.1925, 0.3669], ["O", 0.5718, 0.7786, 0.4518], ["O", 0.1521, 0.5429, 0.2716], ["O", 0.9102, 0.8233, 0.6997], ["Si", 0.5626, 0.6844, 0.7132], ["Si", 0.4704, 0.4698, 0.5087], ["O", 0.3499, 0.9305, 0.8921], ["Ge", 0.566, 0.0526, 0.3311], ["Ge", 0.5316, 0.247, 0.7617], ["Ge", 0.0373, 0.1066, 0.8055], ["O", 0.0652, 0.0087, 0.7625], ["Si", 0.9365, 0.2176, 0.6355], ["Ge", 0.7018, 0.2022, 0.4288], ["O", 0.1189, 0.5171, 0.5264], ["O", 0.1097, 0.7877, 0.7416], ["O", 0.4169, 0.0673, 0.3185], ["Ge", 0.3199, 0.0815, 0.3677], ["Si", 0.9989, 0.847, 0.7481], ["O", 0.9989, 0.2175, 0.7717], ["Si", 0.7726, 0.9942, 0.8698], ["H", 0.3921, 0.8103, 0.1948], ["H", 0.3022, 0.1441, 0.2593], ["H", 0.8087, 0.0647, 0.1967], ["H", 0.7776, 0.719, 0.2889], ["H", 0.8143, 0.2068, 0.8868], ["H", 0.4075, 0.0038, 0.87], ["H", 0.715, 0.7785, 0.8917], ["H", 0.0892, 0.607, 0.9084]]}, "structure_after_r2scan": {"lattice_angstrom": [[11.0, 0.0, 0.0], [-5.5, 9.526, 0.0], [0.0, 0.0, 28.156]], "sites_fractional": [["Mo", 0.216, 0.6892, 0.0588], ["S", 0.8829, 0.3567, 0.0039], ["S", 0.8831, 0.3562, 0.1149], ["Mo", 0.3835, 0.0243, 0.0586], ["S", 0.0483, 0.6894, 0.0042], ["S", 0.0503, 0.69, 0.1147], ["Mo", 0.2165, 0.1897, 0.0593], ["S", 0.883, 0.8564, 0.004], ["S", 0.8835, 0.8565, 0.115], ["Mo", 0.3829, 0.5227, 0.0595], ["S", 0.0496, 0.1895, 0.0037], ["S", 0.0504, 0.1901, 0.1149], ["Mo", 0.5507, 0.8562, 0.0591], ["S", 0.2164, 0.522, 0.0038], ["S", 0.2158, 0.5229, 0.1144], ["Mo", 0.5499, 0.3567, 0.0593], ["S", 0.2159, 0.0232, 0.0035], ["S", 0.2172, 0.0234, 0.1146], ["Mo", 0.7164, 0.6897, 0.0596], ["S", 0.3831, 0.3565, 0.0038], ["S", 0.383, 0.3562, 0.1148], ["Mo", 0.8835, 0.0233, 0.0595], ["S", 0.5496, 0.6889, 0.0039], ["S", 0.5493, 0.6896, 0.115], ["Mo", 0.7164, 0.19, 0.0594], ["S", 0.3838, 0.8564, 0.0034], ["S", 0.3843, 0.8581, 0.113], ["Mo", 0.8827, 0.5231, 0.0596], ["S", 0.5507, 0.1908, 0.0034], ["S", 0.5493, 0.1898, 0.1146], ["Mo", 0.0499, 0.8567, 0.0594], ["S", 0.7166, 0.5235, 0.0039], ["S", 0.7161, 0.523, 0.115], ["Mo", 0.0496, 0.356, 0.0593], ["S", 0.7166, 0.0232, 0.0043], ["S", 0.7168, 0.0233, 0.115], ["Si", 0.8998, 0.7852, 0.6426], ["Ge", 0.1791, 0.8232, 0.4476], ["O", 0.9089, 0.5387, 0.5612], ["O", 0.9128, 0.0247, 0.4536], ["O", 0.919, 0.0673, 0.3214], ["O", 0.5893, 0.061, 0.4668], ["O", 0.9813, 0.9262, 0.6123], ["O", 0.6539, 0.9853, 0.8279], ["Ge", 0.3889, 0.6534, 0.7969], ["Si", 0.5962, 0.5586, 0.3259], ["O", 0.7486, 0.6733, 0.6209], ["O", 0.2773, 0.2134, 0.2398], ["O", 0.648, 0.0445, 0.2829], ["Si", 0.1625, 0.7663, 0.6338], ["O", 0.065, 0.0292, 0.5281], ["O", 0.1868, 0.2109, 0.8276], ["O", 0.1947, 0.6755, 0.9144], ["Si", 0.7988, 0.4081, 0.8002], ["O", 0.9378, 0.367, 0.6284], ["O", 0.0154, 0.2029, 0.6759], ["O", 0.696, 0.8661, 0.9047], ["O", 0.4868, 0.4261, 0.6215], ["O", 0.5473, 0.7088, 0.7658], ["O", 0.787, 0.2521, 0.8078], ["O", 0.9535, 0.5163, 0.7749], ["O", 0.5869, 0.8687, 0.5344], ["O", 0.6722, 0.3386, 0.4439], ["O", 0.4312, 0.7347, 0.2842], ["O", 0.5104, 0.8848, 0.3627], ["Si", 0.9703, 0.9357, 0.4834], ["O", 0.4386, 0.3139, 0.7918], ["O", 0.1858, 0.5177, 0.4438], ["O", 0.1709, 0.743, 0.5778], ["O", 0.8064, 0.1389, 0.9015], ["Si", 0.0545, 0.4057, 0.3091], ["O", 0.7569, 0.0983, 0.6403], ["O", 0.6907, 0.369, 0.7523], ["Ge", 0.8289, 0.1137, 0.2791], ["O", 0.3833, 0.7404, 0.8463], ["Si", 0.0698, 0.6265, 0.5382], ["O", 0.9039, 0.295, 0.2884], ["Si", 0.0234, 0.6795, 0.7883], ["O", 0.3189, 0.4636, 0.512], ["Si", 0.6659, 0.1008, 0.7902], ["O", 0.514, 0.0959, 0.7869], ["O", 0.2193, 0.1783, 0.6013], ["Ge", 0.6467, 0.9854, 0.6837], ["O", 0.862, 0.2318, 0.4295], ["O", 0.7761, 0.4688, 0.8464], ["O", 0.7032, 0.064, 0.7381], ["O", 0.3146, 0.6176, 0.3652], ["O", 0.5029, 0.4633, 0.4514], ["O", 0.6421, 0.8252, 0.6812], ["Ge", 0.8792, 0.4848, 0.6194], ["Si", 0.0609, 0.0744, 0.5822], ["O", 0.067, 0.9023, 0.4492], ["O", 0.6937, 0.6035, 0.2791], ["Si", 0.636, 0.5243, 0.6466], ["O", 0.6081, 0.5718, 0.698], ["O", 0.8709, 0.0683, 0.2254], ["O", 0.2075, 0.6729, 0.6632], ["Si", 0.0758, 0.1593, 0.3431], ["O", 0.0678, 0.2783, 0.4863], ["O", 0.899, 0.0046, 0.8441], ["O", 0.4788, 0.954, 0.6702], ["Ge", 0.6489, 0.7646, 0.5057], ["O", 0.4615, 0.1548, 0.6076], ["Ge", 0.5617, 0.3817, 0.4127], ["O", 0.4235, 0.1768, 0.7046], ["Si", 0.0895, 0.2916, 0.7236], ["Ge", 0.5031, 0.8826, 0.4807], ["O", 0.0483, 0.4507, 0.3624], ["O", 0.3148, 0.4858, 0.228], ["O", 0.3244, 0.822, 0.4809], ["O", 0.3295, 0.4794, 0.8114], ["O", 0.8243, 0.8064, 0.5039], ["Si", 0.2623, 0.7715, 0.8676], ["O", 0.2393, 0.3049, 0.7375], ["Si", 0.2486, 0.6005, 0.7048], ["Si", 0.3018, 0.3295, 0.792], ["O", 0.0778, 0.2183, 0.395], ["O", 0.1701, 0.086, 0.3382], ["O", 0.2282, 0.927, 0.6494], ["O", 0.4419, 0.3159, 0.5314], ["O", 0.1375, 0.7026, 0.3993], ["O", 0.9083, 0.7371, 0.7911], ["O", 0.1166, 0.446, 0.7115], ["O", 0.2629, 0.7251, 0.2059], ["Si", 0.173, 0.4442, 0.494], ["O", 0.284, 0.6801, 0.7554], ["O", 0.0584, 0.695, 0.4904], ["O", 0.6546, 0.4994, 0.3673], ["O", 0.1488, 0.3131, 0.3081], ["O", 0.1343, 0.7292, 0.8308], ["O", 0.307, 0.9738, 0.4119], ["Ge", 0.3995, 0.2666, 0.5904], ["O", 0.4059, 0.2517, 0.3882], ["Ge", 0.4037, 0.0579, 0.6605], ["O", 0.9848, 0.687, 0.6418], ["Si", 0.9772, 0.1877, 0.4416], ["Ge", 0.3106, 0.3652, 0.2682], ["O", 0.5782, 0.6862, 0.3467], ["O", 0.9748, 0.1591, 0.587], ["O", 0.3891, 0.5992, 0.6884], ["Si", 0.4597, 0.7304, 0.341], ["O", 0.5816, 0.5993, 0.5318], ["O", 0.7221, 0.4362, 0.6471], ["O", 0.4418, 0.4307, 0.3096], ["Ge", 0.2935, 0.6284, 0.2465], ["Si", 0.1716, 0.5781, 0.394], ["O", 0.6463, 0.1781, 0.3682], ["O", 0.5641, 0.7755, 0.4522], ["O", 0.1335, 0.5405, 0.2763], ["O", 0.8967, 0.8162, 0.6977], ["Si", 0.5481, 0.6774, 0.7094], ["Si", 0.4615, 0.4583, 0.5065], ["O", 0.3389, 0.9351, 0.8826], ["Ge", 0.5448, 0.036, 0.3317], ["Ge", 0.5169, 0.2408, 0.7585], ["Ge", 0.0226, 0.1038, 0.8028], ["O", 0.048, 0.0041, 0.7598], ["Si", 0.9215, 0.2095, 0.6329], ["Ge", 0.69, 0.1946, 0.4284], ["O", 0.1178, 0.5101, 0.5336], ["O", 0.0986, 0.7859, 0.7407], ["O", 0.3966, 0.0503, 0.3178], ["Ge", 0.3126, 0.0814, 0.3672], ["Si", 0.986, 0.8425, 0.7465], ["O", 0.9875, 0.2161, 0.7685], ["Si", 0.7633, 0.0006, 0.8698], ["H", 0.3388, 0.7844, 0.1843], ["H", 0.3058, 0.157, 0.258], ["H", 0.8108, 0.0609, 0.199], ["H", 0.7856, 0.6847, 0.2789], ["H", 0.8077, 0.2173, 0.8855], ["H", 0.4018, 0.0027, 0.8598], ["H", 0.7084, 0.7883, 0.8963], ["H", 0.0945, 0.6153, 0.9132]]}, "definitions": "The barrier for holes is the channel's valence edge less the insulator's, and that for electrons is the insulator's conduction edge less the channel's. By our own rule, the glass's valence edge passes over one filled level for every 20 anions, which in oxides usually puts it 0.2 to 0.7 eV under the highest, and with nitrogen can put it further. Its conduction edge passes over up to as many empty levels that are spread over fewer than ten atoms.", "run_times": ["r²SCAN and HSE06 on the channel in our DFT code, 2 runs (3 to 12 atoms): 8 to 30 s each on 16 vCPUs (AMD EPYC, Intel Xeon).", "melt, quench and vibrations of the glass with PET-MAD, 6 runs (114 atoms): 1,279 to 2,424 s each on 4 vCPUs (AMD EPYC, Intel Xeon).", "r²SCAN relaxation of the glass in our DFT code, 6 runs (114 atoms): 92 to 279 s each on 16 vCPUs (AMD EPYC, Intel Xeon).", "levels of the glass in our DFT code, once with HSE06 and twice with dielectric-dependent PBE0, 6 runs (114 atoms): 265 to 495 s each on 16 vCPUs (AMD EPYC, Intel Xeon).", "melt and quench of the film with PET-MAD, 16 runs (138 atoms): 881 to 2,428 s each on 4 vCPUs (AMD EPYC, Intel Xeon).", "relaxation of the sheet on the film with PET-MAD and D3, 16 runs (174 atoms): 375 to 649 s each on 4 vCPUs (AMD EPYC, Intel Xeon).", "r²SCAN+rVV10 relaxation of the stack in our DFT code, 16 runs (174 atoms): 62 to 186 s each on 16 vCPUs (AMD EPYC, Intel Xeon)."]}